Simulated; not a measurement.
{"material": "amorphous SiO₂/largely crystalline HfO₂ with an oxide layer of 75% Mo and 25% Gd", "family": "dipole layers between amorphous silica and largely crystalline hafnia", "design": {"dopant": "Mo", "codopant": "Gd", "share": 25}, "added_cations_1e14_per_cm2": {"Gd": 1.81, "Mo": 5.44}, "method": "Learned potentials made this structure. NEP89 quenched the two films, and PET-MAD relaxed them, and then, with every mass set to 25 u, melted the middle of the stack at 5000 K, held it at 3200 K for 4.5 ps, cooled it to 1400 K in 9 ps and then to 100 K, and relaxed it. r²SCAN in VASP at 420 eV (PAW, Γ point, dipole correction) then relaxed it for up to 12 steps, towards 0.12 eV/Å. Atoms tagged 0 stayed where the potentials put them, and those tagged 2 moved as one body. A threshold shift is the vacuum step of a blank, which is the same stack with a layer of HfO₂, less this stack's. The learned potential is poor for open 4f shells, so it melted Y in place of Gd, and only the DFT relaxation tells the two apart. There Gd is trivalent, with its 4f electrons held in the core, so their levels are left out of the gap. Our DFT code has no PAW file of Eu, Gd or Yb with 4f in the core, so VASP calculated these cells. The undoped ones are our DFT code's.", "check_against_measurements": "This method missed its check: for six elements, differences between mean shifts were 0.32 V off, where 0.25 was allowed and predicting no change gives 0.44. That supports a large change's direction, and not its size. The other quantities are unchecked. Measured with Gd alone, in other stacks: about −0.35 V from a cap of unknown dose, though +0.11 V without the gate's silicon overlayer (Caraveo-Frescas et al., Applied Physics Letters, 2012). No measured shift was compared for Mo.", "limits": "There is no silicon channel, gate metal or fixed charge, and the layer was put at the interface by hand. The potentials have no explicit long-range electrostatics. PET-MAD's energies favour large dipoles more than r²SCAN's do, so it probably exaggerates differences between layers. The slab's free faces can set its gap. The melt's height is fixed by an assumed volume for each oxide, which the added thickness mostly repeats.", "note": "This is one small glass. Its step scatters from glass to glass by 0.6 to 1.2 V, depending on the layer, so only the mean of many is a prediction. A state's shares are of its weight inside VASP's PAW spheres, and another division would give other shares.", "zero_of_the_shifts": "The blank only adds HfO₂ to HfO₂, which should shift nothing, yet its vacuum step lies 0.26 ± 0.05 V from that of the stack with no layer, for an unknown cause. So the zero of these shifts is unsure by about that much, and those from the blank were mostly more negative than the measured ones.", "threshold_shift_of_all_cells_V": {"mean": -0.372, "standard_error": 0.076, "cells": 127, "mean_from_the_stack_with_no_layer": -0.111}, "r2SCAN": {"vacuum_step_hafnia_less_silica_eV": -1.574, "slab_gap_eV": 2.405, "highest_filled_state_shares": {"O": 0.98, "Si": 0.01, "Hf": 0.0, "Gd": 0.01, "Mo": 0.0}, "lowest_empty_state_shares": {"O": 0.25, "Si": 0.0, "Hf": 0.01, "Gd": 0.02, "Mo": 0.72}, "threshold_shift_V": -0.044, "largest_force_left_eV_per_angstrom": 0.215, "dopants": {"Gd": {"effective_coordination_number": 4.65, "oxygen_bond_angstrom": 2.242, "share_of_its_oxygens_on_Si": 0.55, "share_of_its_oxygens_on_Hf": 0.09}, "Mo": {"effective_coordination_number": 3.98, "oxygen_bond_angstrom": 1.781, "share_of_its_oxygens_on_Si": 0.08, "share_of_its_oxygens_on_Hf": 0.58}}, "Si_O_Si_bridges": 45, "oxygens_on_one_Si": 6, "O_O_bonds": 0}, "structure_from_the_learned_potentials": {"cell_angstrom": [10.5, 10.5, 31.0], "elements": "O O O O O O Si Si O Si Si O Si Si O O O Si O O O O O Si O Si O O O O O O Si O O Si Si Si O Si O O O O Si O O O Si O O Si Si Si O Si O O O Si O Si O O O Si O O O Si O O O Hf O Hf O O Hf O O O O O Hf Hf O O O O O O Hf O Hf O O O O Hf O O O O O O Hf Hf Hf Hf O O Hf O O O Hf Hf O O O Hf O O O Hf Hf Hf O Hf O O O Hf Hf O O Hf O O O O O Hf Gd O O Mo O O O O O O O O O O O Mo O O Mo Mo O Gd Mo O O O Mo O O", "tags": "01001011010111000000111110000110010111011001010100001110001000111111111121122112221212221211211211112221111212112222212221212222212112111211211111111111111111111111111111111", "positions_angstrom": [[6.141, 8.973, 7.639], [10.23, 3.889, 12.001], [9.391, 1.949, 9.399], [10.166, 5.298, 6.593], [0.834, 7.781, 10.274], [6.963, 2.756, 8.751], [8.304, 3.19, 9.564], [9.465, 10.214, 12.875], [1.742, 6.793, 5.821], [4.728, 8.784, 10.736], [8.683, 5.002, 7.199], [8.938, 0.389, 11.476], [10.037, 5.098, 13.126], [3.786, 9.552, 13.394], [5.403, 3.307, 6.793], [3.148, 7.397, 7.997], [1.824, 9.548, 8.322], [3.17, 6.574, 6.593], [3.683, 3.306, 8.771], [4.172, 9.455, 9.388], [6.9, 5.676, 10.76], [6.208, 5.616, 15.212], [8.855, 7.354, 11.165], [3.472, 3.468, 10.357], [4.862, 7.225, 10.457], [0.199, 6.823, 6.343], [8.494, 9.266, 6.915], [4.538, 7.1, 5.864], [6.724, 8.22, 5.344], [3.784, 2.1, 11.221], [0.409, 6.376, 12.545], [7.877, 6.436, 6.977], [0.592, 8.653, 8.909], [1.906, 3.88, 10.536], [10.077, 9.801, 9.392], [9.048, 0.419, 9.865], [10.41, 7.608, 11.604], [6.534, 10.177, 12.671], [7.638, 0.006, 9.153], [7.69, 6.487, 11.914], [3.615, 8.972, 11.912], [3.407, 5.007, 6.844], [8.854, 4.558, 8.772], [8.703, 7.738, 19.481], [5.357, 8.448, 6.282], [5.238, 8.09, 16.25], [4.016, 9.436, 6.624], [3.19, 0.559, 13.396], [8.147, 7.855, 6.133], [7.968, 3.675, 6.513], [6.979, 1.038, 6.806], [7.304, 10.127, 7.626], [2.681, 1.639, 12.341], [5.382, 5.735, 10.236], [6.466, 1.268, 12.51], [4.506, 4.257, 7.76], [0.11, 7.644, 7.745], [5.345, 5.358, 8.674], [6.658, 7.279, 12.839], [3.329, 9.028, 8.072], [9.567, 7.525, 5.365], [6.842, 2.643, 7.141], [7.814, 3.157, 11.108], [7.927, 9.663, 13.421], [5.394, 9.63, 13.783], [7.255, 2.711, 12.574], [4.402, 4.656, 10.927], [6.088, 9.507, 11.263], [8.474, 5.541, 12.992], [1.083, 3.138, 11.707], [10.415, 8.946, 12.521], [10.178, 0.631, 13.936], [10.34, 3.72, 25.655], [0.1, 4.275, 20.143], [7.16, 10.291, 17.883], [10.339, 10.41, 24.129], [5.089, 9.292, 23.842], [6.81, 5.447, 22.001], [4.976, 6.882, 21.606], [5.088, 6.57, 23.643], [5.09, 4.04, 23.833], [6.837, 3.721, 25.652], [8.601, 0.015, 20.053], [8.589, 9.295, 23.836], [5.195, 1.484, 21.513], [6.839, 5.159, 24.123], [10.341, 6.526, 25.594], [10.337, 1.277, 25.606], [1.356, 8.226, 19.904], [1.588, 9.29, 23.838], [10.433, 5.465, 21.945], [3.36, 5.43, 21.962], [1.588, 7.818, 25.226], [1.971, 3.194, 20.678], [3.698, 2.407, 16.939], [8.59, 4.045, 23.84], [1.01, 0.507, 19.906], [4.856, 3.177, 20.49], [7.773, 2.529, 19.418], [6.816, 9.575, 20.021], [5.096, 1.319, 23.645], [8.589, 6.573, 23.64], [3.336, 8.966, 25.657], [6.962, 2.736, 21.774], [3.334, 0.704, 21.91], [6.811, 0.094, 21.971], [6.667, 4.247, 20.331], [1.589, 2.571, 25.231], [8.596, 6.699, 21.55], [5.088, 7.819, 25.229], [7.12, 5.244, 18.324], [8.249, 7.172, 16.666], [10.341, 5.157, 24.123], [3.339, 6.524, 25.598], [1.593, 6.568, 23.64], [10.337, 8.968, 25.653], [3.339, 10.404, 24.128], [10.353, 9.347, 20.27], [6.838, 6.527, 25.597], [6.839, 8.968, 25.655], [8.59, 1.325, 23.645], [1.478, 1.496, 21.56], [1.591, 4.038, 23.836], [5.152, 8.714, 18.943], [3.34, 3.718, 25.653], [3.34, 5.156, 24.124], [8.588, 7.823, 25.225], [5.09, 2.573, 25.227], [3.341, 1.276, 25.598], [8.532, 1.484, 21.519], [1.585, 1.318, 23.648], [10.153, 7.998, 21.77], [6.77, 7.93, 21.266], [6.839, 10.411, 24.13], [3.381, 4.491, 19.966], [10.324, 0.152, 22.031], [3.408, 7.997, 21.626], [8.589, 2.572, 25.232], [0.141, 2.772, 18.646], [4.457, 0.204, 16.655], [6.843, 1.278, 25.605], [1.636, 5.605, 19.91], [5.656, 0.647, 19.799], [1.643, 6.988, 21.45], [6.934, 7.701, 14.856], [2.652, 8.564, 17.311], [2.962, 8.65, 14.445], [8.511, 6.324, 18.184], [5.109, 5.677, 19.982], [4.262, 3.353, 15.219], [8.489, 1.992, 16.732], [6.023, 3.777, 12.913], [10.093, 2.707, 21.392], [9.995, 5.413, 18.119], [5.796, 2.341, 17.372], [2.098, 3.018, 13.053], [8.643, 5.11, 20.264], [2.188, 6.14, 15.807], [3.986, 5.682, 13.577], [5.104, 4.625, 14.249], [1.64, 2.1, 16.4], [0.238, 8.04, 15.554], [4.404, 9.117, 17.377], [1.085, 1.352, 18.052], [3.434, 3.93, 18.064], [9.983, 2.474, 15.005], [7.283, 1.578, 17.919], [8.276, 2.699, 13.77], [10.411, 4.537, 14.55], [0.122, 0.01, 17.567], [1.894, 7.786, 15.722], [1.255, 1.488, 11.473], [2.878, 1.173, 18.404]]}, "structure_after_r2SCAN": {"cell_angstrom": [10.5, 10.5, 31.0], "elements": "O O O O O O Si Si O Si Si O Si Si O O O Si O O O O O Si O Si O O O O O O Si O O Si Si Si O Si O O O O Si O O O Si O O Si Si Si O Si O O O Si O Si O O O Si O O O Si O O O Hf O Hf O O Hf O O O O O Hf Hf O O O O O O Hf O Hf O O O O Hf O O O O O O Hf Hf Hf Hf O O Hf O O O Hf Hf O O O Hf O O O Hf Hf Hf O Hf O O O Hf Hf O O Hf O O O O O Hf Gd O O Mo O O O O O O O O O O O Mo O O Mo Mo O Gd Mo O O O Mo O O", "tags": "01001011010111000000111110000110010111011001010100001110001000111111111121122112221212221211211211112221111212112222212221212222212112111211211111111111111111111111111111111", "positions_angstrom": [[6.141, 8.973, 7.639], [10.226, 3.971, 11.999], [9.391, 1.949, 9.399], [10.166, 5.298, 6.593], [0.836, 7.808, 10.29], [6.963, 2.756, 8.751], [8.3, 3.196, 9.567], [9.456, 10.289, 12.887], [1.742, 6.793, 5.821], [4.726, 8.785, 10.733], [8.683, 5.002, 7.199], [8.926, 0.422, 11.471], [10.021, 5.178, 13.122], [3.772, 9.583, 13.379], [5.403, 3.307, 6.793], [3.148, 7.397, 7.997], [1.824, 9.548, 8.322], [3.17, 6.574, 6.593], [3.683, 3.306, 8.771], [4.172, 9.455, 9.388], [6.901, 5.736, 10.781], [5.995, 5.893, 15.245], [8.84, 7.445, 11.198], [3.48, 3.468, 10.358], [4.847, 7.225, 10.46], [0.199, 6.823, 6.343], [8.494, 9.266, 6.915], [4.538, 7.1, 5.864], [6.724, 8.22, 5.344], [3.746, 2.093, 11.229], [0.39, 6.456, 12.565], [7.877, 6.436, 6.977], [0.592, 8.653, 8.909], [1.925, 3.924, 10.549], [10.077, 9.801, 9.392], [9.049, 0.42, 9.859], [10.404, 7.684, 11.62], [6.521, 10.259, 12.629], [7.638, 0.006, 9.153], [7.673, 6.568, 11.936], [3.616, 8.973, 11.913], [3.407, 5.007, 6.844], [8.854, 4.558, 8.772], [8.424, 8.438, 19.576], [5.357, 8.448, 6.282], [5.384, 8.78, 16.397], [4.016, 9.436, 6.624], [3.095, 0.55, 13.382], [8.147, 7.855, 6.133], [7.968, 3.675, 6.513], [6.979, 1.038, 6.806], [7.304, 10.127, 7.626], [2.625, 1.662, 12.344], [5.389, 5.742, 10.236], [6.438, 1.347, 12.475], [4.506, 4.257, 7.76], [0.11, 7.644, 7.745], [5.345, 5.358, 8.674], [6.64, 7.363, 12.853], [3.329, 9.028, 8.072], [9.567, 7.525, 5.365], [6.842, 2.643, 7.141], [7.785, 3.218, 11.108], [7.903, 9.754, 13.41], [5.376, 9.737, 13.751], [7.198, 2.802, 12.575], [4.449, 4.626, 10.929], [6.074, 9.546, 11.246], [8.457, 5.6, 12.991], [1.074, 3.208, 11.717], [10.418, 9.027, 12.537], [10.129, 0.706, 13.977], [10.106, 4.634, 25.82], [-0.098, 5.127, 20.343], [6.945, 11.054, 18.13], [10.104, 11.325, 24.295], [4.855, 10.207, 24.008], [6.557, 6.299, 22.172], [4.743, 7.71, 21.764], [4.854, 7.485, 23.808], [4.855, 4.955, 23.998], [6.602, 4.636, 25.818], [8.361, 0.795, 20.284], [8.354, 10.21, 24.002], [4.958, 2.333, 21.685], [6.604, 6.074, 24.288], [10.107, 7.441, 25.76], [10.102, 2.192, 25.772], [1.151, 9.044, 20.027], [1.353, 10.205, 24.003], [10.231, 6.33, 22.098], [3.149, 6.292, 22.127], [1.354, 8.733, 25.392], [1.754, 4.072, 20.874], [3.502, 3.072, 17.164], [8.355, 4.96, 24.006], [0.927, 1.302, 20.187], [4.627, 4.009, 20.656], [7.535, 3.309, 19.526], [6.566, 10.403, 20.244], [4.862, 2.234, 23.811], [8.354, 7.487, 23.806], [3.101, 9.881, 25.822], [6.752, 3.568, 21.899], [3.101, 1.605, 22.134], [6.582, 0.97, 22.163], [6.439, 5.074, 20.521], [1.354, 3.486, 25.397], [8.362, 7.571, 21.702], [4.854, 8.734, 25.395], [6.898, 5.925, 18.503], [8.174, 7.685, 16.771], [10.106, 6.072, 24.289], [3.105, 7.438, 25.764], [1.359, 7.482, 23.806], [10.103, 9.882, 25.819], [3.104, 11.319, 24.294], [10.184, 10.228, 20.324], [6.604, 7.442, 25.763], [6.605, 9.883, 25.821], [8.355, 2.24, 23.811], [1.246, 2.394, 21.776], [1.356, 4.953, 24.002], [5.047, 9.352, 19.135], [3.106, 4.632, 25.819], [3.105, 6.071, 24.289], [8.354, 8.737, 25.39], [4.856, 3.488, 25.393], [3.107, 2.19, 25.763], [8.321, 2.293, 21.706], [1.35, 2.233, 23.814], [9.895, 8.86, 21.83], [6.562, 8.771, 21.478], [6.605, 11.325, 24.296], [3.172, 5.32, 20.093], [10.091, 1.04, 22.21], [3.188, 8.839, 21.759], [8.355, 3.487, 25.397], [0.008, 3.485, 18.856], [4.15, 0.765, 16.945], [6.609, 2.192, 25.771], [1.448, 6.443, 20.065], [5.316, 1.378, 20.019], [1.421, 7.845, 21.585], [6.862, 7.941, 14.892], [2.727, 8.778, 17.385], [3.06, 8.658, 14.49], [8.324, 6.979, 18.377], [4.881, 6.496, 20.142], [4.035, 3.71, 15.292], [8.341, 2.63, 16.847], [5.98, 3.85, 13.028], [9.853, 3.545, 21.522], [9.825, 6.056, 18.403], [5.576, 3.012, 17.469], [2.088, 3.059, 13.06], [8.404, 5.93, 20.475], [2.259, 6.241, 15.954], [3.906, 5.828, 13.431], [4.987, 4.823, 14.241], [1.44, 2.549, 16.599], [0.354, 8.164, 15.657], [4.365, 9.632, 17.52], [0.882, 2.034, 18.315], [3.244, 4.653, 18.21], [9.894, 2.592, 15.071], [7.105, 2.331, 18.048], [8.238, 2.774, 13.756], [10.406, 4.625, 14.546], [-0.158, 0.601, 18.123], [2.008, 7.898, 15.839], [1.194, 1.552, 11.484], [2.679, 2.017, 18.7]]}, "run_times": ["melt and quench of 2 cells with the learned potential PET-MAD, 64 runs (173 atoms): 2,677 to 6,083 s each on 4 vCPUs (AMD EPYC, Intel Xeon).", "r²SCAN relaxation in VASP, 128 runs (173 atoms): 1,698 to 10,120 s each on 16 vCPUs (AMD EPYC, Intel Xeon).", "HSE06 single point in VASP, 4 runs (173 atoms): 1,449 to 2,208 s each on 16 vCPUs (AMD EPYC, Intel Xeon)."]}